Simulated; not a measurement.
{"formula": "Cu2HfSe3", "space_group": "C2/m", "property": "point defect", "of": {"defect": "interstitial Cu"}, "method": {"name": "HSE06 supercell at one k-point, with the atoms held where r²SCAN left them after a search in PBEsol, and corrected for its size", "program": "VASP 6.6.1, with our DFT code for the band gap and the permittivities, and pydefect 0.10.1 for the correction"}, "notes": ["Charges from +3 to −1 were calculated, in a supercell of 48 atoms whose images lie 10.3 Å apart. There, at one mean-value k-point, away from Γ, VASP relaxed ten defect structures with PBEsol, and then, with r²SCAN, the best at each charge that the defect held. A relaxation stops, often at its first step in the second functional, once it is predicted to gain under 4 meV more in the first or 8 meV in the second, and that gain is counted. One that runs out of steps may have up to 50 meV left. The size correction (after Kumagai and Oba) uses a static permittivity of 10 to 22 by axis.", "Where Cu has a partly filled d or f shell, its levels are less sure, since its structures and spins come from semilocal functionals, and a hybrid too can misplace such a shell.", "Only its likeliest places were calculated, so a lower one may have been missed. Only the nearest neighbours are listed, so longer bonds may be left out.", "A shallow level's depth isn't the hybrid's own, since the model takes its mass and permittivity from the study in r²SCAN.", "The remaining notes are on the crystal's structure and ground state.", "r²SCAN puts Cu's and Ag's filled d levels too high, so such a compound's gap is typically 0.6 to 1.1 eV too narrow, and can close."], "caution": "Some of these results are doubtful; see the notes after them.", "structure": {"cell": {"a": 19.151, "b": 3.855, "c": 6.842, "beta": 96.83}, "sites": [["Cu", "4i", 0.045, 0, 0.1596], ["Cu", "4i", 0.2906, 0, 0.5587], ["Hf", "4i", 0.3524, 0, 0.9525], ["Se", "4i", 0.0848, 0, 0.8328], ["Se", "4i", 0.2459, 0, 0.2153], ["Se", "4i", 0.4161, 0, 0.6451]], "relaxed_in": "r²SCAN", "starting_structure": "a calculated one, made by putting other elements into a structure from the Materials Project or the Crystallography Open Database and relaxing it with the learned potential PET-OMat"}, "values": {"host_band_gap_eV": 1.27, "stable_charges": [1, 0], "transition_levels": [{"charges": "+1/0", "above_valence_band_eV": 1.21, "below_conduction_band_eV": 0.06, "kind": "shallow donor"}]}, "ground_state": {"method": "r²SCAN", "program": "our DFT code", "energy_above_hull_meV_per_atom": 0, "magnetic_order": "none"}, "notes_on_the_results": {"notes": ["VASP then ran HSE06 on two of the defect's structures and on the perfect cell, with the atoms held. Those are the states that were stable in r²SCAN or might become so, with any other spin that lay lowest in PBEsol but that neither of the two could hold, and the hybrid hasn't tested any other charge. The valence-band top is the perfect cell's highest level, moved by r²SCAN's step from its k-point to the true top, and the gap of 1.3 eV is HSE06's by our DFT code. These values leave out spin–orbit coupling, which narrows the ground state's gap by 0.04 eV.", "As the Fermi level rises through the gap, the defect's charge goes from +1 to 0. (+1/0) is shallow: no deeper state of its electron was found, and a hydrogen-like model with a calculated band mass of 0.8 free-electron masses binds it by roughly 0.057 eV. No negative state was found to be stable in the gap.", "Counting from the valence-band top, the study from r²SCAN's energies, in the same gap, has (+1/0) shallow, about 0.057 eV from the conduction-band bottom by a hydrogen-like model.", "At a charge of +1, it has 6 Se at 2.56 to 3.05 Å and 2 Cu at 2.59 Å.", "In HSE06 some of the charge is in a band at a charge of 0, so that state is left out.", "These further numbers aren't settled. A state at a charge of 0 isn't counted, since some of the charge is in a band. If it is counted, then by HSE06's own states, at +1 and 0, (+1/0) lies 0.33 eV inside the conduction band. The energy of so spread an electron depends on the cell. At its one k-point, the perfect crystal's lowest empty level lies 0.69 eV above the conduction-band bottom, and the electron gains up to 0.13 eV by exchange with itself."], "on_the_method": {"known_error": "This sort of defect wasn't checked systematically, but donors' levels deeper than 0.1 eV were 0.3 eV from measured ones on average, and anion vacancies' 0.5 eV."}}, "run_times": {"this_property": ["Our DFT code, r²SCAN single point (12 atoms, 36 k-points): 31 s on 4 vCPUs (Intel Xeon).", "Our DFT code, HSE06 single point with band energies (12 atoms, 64 k-points, bands at 3 k-points): 5.1 min on 16 vCPUs (Intel Xeon).", "Our DFT code, r²SCAN single point with band energies (12 atoms, 100 k-points, bands at 4 k-points): 23 s on 4 vCPUs (Intel Xeon).", "Our DFT code, r²SCAN DFPT Γ-point phonons, permittivity and Born charges with their ground state (12 atoms, 135 k-points, 600-point k-mesh for the density and further k-points of its own for the field's response): 11 min on 16 vCPUs (Intel Xeon).", "pydefect, finite-size charge corrections, 11 runs: 1 to 3 s each on 4 vCPUs, summing to 22 s.", "Its runs, timed or not, include those on the perfect crystal, and the semilocal search for the defect's structures."]}}